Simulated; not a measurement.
{"material": "amorphous SiO₂/largely crystalline HfO₂ with an oxide layer of 50% Gd and 50% Sm", "family": "dipole layers between amorphous silica and largely crystalline hafnia", "design": {"dopant": "Sm", "codopant": "Gd", "share": 50}, "added_cations_1e14_per_cm2": {"Gd": 3.63, "Sm": 3.63}, "method": "Learned potentials made this structure. NEP89 quenched the two films, and PET-MAD relaxed them, and then, with every mass set to 25 u, melted the middle of the stack at 5000 K, held it at 3200 K for 4.5 ps, cooled it to 1400 K in 9 ps and then to 100 K, and relaxed it. r²SCAN in VASP at 420 eV (PAW, Γ point, dipole correction) then relaxed it for up to 12 steps, towards 0.12 eV/Å. Atoms tagged 0 stayed where the potentials put them, and those tagged 2 moved as one body. A threshold shift is the vacuum step of a blank, which is the same stack with a layer of HfO₂, less this stack's. The learned potential is poor for open 4f shells, so it melted Y in place of Gd, and only the DFT relaxation tells the two apart. There Gd is trivalent, with its 4f electrons held in the core, so their levels are left out of the gap. The learned potential is poor for open 4f shells, so it melted Y in place of Sm, and only the DFT relaxation tells the two apart. There Sm is trivalent, with its 4f electrons held in the core, so their levels are left out of the gap. Our DFT code has no PAW file of Eu, Gd or Yb with 4f in the core, so VASP calculated these cells. The undoped ones are our DFT code's.", "check_against_measurements": "This method missed its check: for six elements, differences between mean shifts were 0.32 V off, where 0.25 was allowed and predicting no change gives 0.44. That supports a large change's direction, and not its size. The other quantities are unchecked. Measured with Gd alone, in other stacks: about −0.35 V from a cap of unknown dose, though +0.11 V without the gate's silicon overlayer (Caraveo-Frescas et al., Applied Physics Letters, 2012). No measured shift was compared for Sm.", "limits": "There is no silicon channel, gate metal or fixed charge, and the layer was put at the interface by hand. The potentials have no explicit long-range electrostatics. PET-MAD's energies favour large dipoles more than r²SCAN's do, so it probably exaggerates differences between layers. The slab's free faces can set its gap. The melt's height is fixed by an assumed volume for each oxide, which the added thickness mostly repeats.", "note": "This is one small glass. Its step scatters from glass to glass by 0.6 to 1.2 V, depending on the layer, so only the mean of many is a prediction. A state's shares are of its weight inside VASP's PAW spheres, and another division would give other shares.", "caution": "Some of these results are doubtful; see the notes after them.", "zero_of_the_shifts": "The blank only adds HfO₂ to HfO₂, which should shift nothing, yet its vacuum step lies 0.26 ± 0.05 V from that of the stack with no layer, for an unknown cause. So the zero of these shifts is unsure by about that much, and those from the blank were mostly more negative than the measured ones.", "threshold_shift_of_all_cells_V": {"mean": -0.564, "standard_error": 0.083, "cells": 127, "mean_from_the_stack_with_no_layer": -0.296}, "r2SCAN": {"vacuum_step_hafnia_less_silica_eV": -1.623, "slab_gap_eV": 3.732, "highest_filled_state_shares": {"O": 0.93, "Si": 0.0, "Hf": 0.03, "Gd": 0.02, "Sm": 0.01}, "lowest_empty_state_shares": {"O": 0.14, "Si": 0.0, "Hf": 0.83, "Gd": 0.0, "Sm": 0.03}, "threshold_shift_V": 0.849, "largest_force_left_eV_per_angstrom": 0.097, "dopants": {"Gd": {"effective_coordination_number": 5.15, "oxygen_bond_angstrom": 2.303, "share_of_its_oxygens_on_Si": 0.67, "share_of_its_oxygens_on_Hf": 0.4}, "Sm": {"effective_coordination_number": 5.37, "oxygen_bond_angstrom": 2.348, "share_of_its_oxygens_on_Si": 0.11, "share_of_its_oxygens_on_Hf": 0.95}}, "Si_O_Si_bridges": 42, "oxygens_on_one_Si": 12, "O_O_bonds": 0}, "structure_from_the_learned_potentials": {"cell_angstrom": [10.5, 10.5, 29.0], "elements": "O O O O O O Si O O O O Si O Si O O O O O O Si Si O O O Si O O Si Si O O Si O O O Si Si O O O Si O Si O Si O O O O O Si Si Si O O Si Si O Si O Si O Si O O O Si O O O Si O O O Hf O O O Hf Hf Hf O O O Hf Hf O O O O O O O O O O O Hf O O Hf O Hf O Hf O O Hf Hf O O Hf O O Hf Hf Hf O O O O O Hf Hf Hf O O O O O O Hf O O O Hf Hf O O Hf Hf O O O Gd O Gd O Gd Sm Sm Sm O O O O O O O Sm O Gd O", "tags": "10001101011011010100010001101011110100110100101110011000110110110010001012112222121121221212222111111221211221212112211222212111121221121112221211111111111111111111", "positions_angstrom": [[0.446, 5.456, 12.402], [0.661, 9.747, 8.064], [6.392, 0.08, 5.799], [7.056, 6.276, 7.689], [8.943, 0.742, 11.469], [6.497, 4.416, 9.464], [3.548, 4.322, 8.311], [0.806, 0.795, 12.794], [1.014, 5.761, 5.441], [2.144, 8.875, 10.272], [6.295, 8.058, 13.047], [2.032, 4.522, 5.74], [0.028, 1.212, 15.765], [6.307, 9.475, 9.818], [0.21, 8.219, 5.946], [8.504, 2.112, 9.347], [8.786, 9.761, 6.789], [3.98, 5.324, 9.539], [6.623, 9.384, 8.213], [3.448, 2.837, 8.958], [7.683, 5.137, 8.62], [9.05, 0.589, 16.028], [4.848, 4.446, 7.342], [6.923, 8.059, 5.864], [3.56, 4.6, 5.088], [10.313, 6.089, 9.408], [4.958, 4.217, 11.689], [0.083, 6.417, 7.853], [1.619, 10.095, 9.342], [8.781, 2.547, 7.813], [7.396, 8.591, 10.635], [2.296, 3.748, 11.825], [3.484, 8.757, 11.213], [3.466, 7.371, 12.124], [0.452, 0.403, 5.686], [10.366, 2.886, 11.464], [10.4, 6.648, 6.242], [6.131, 1.59, 6.366], [0.717, 4.804, 9.858], [8.525, 6.795, 12.23], [1.228, 3.154, 5.291], [0.821, 4.178, 11.36], [7.602, 1.926, 6.926], [0.953, 1.858, 6.252], [0.043, 7.236, 10.529], [5.069, 4.354, 5.735], [8.749, 5.748, 9.64], [4.817, 8.957, 10.25], [7.176, 2.71, 11.654], [2.431, 1.623, 6.862], [10.278, 2.245, 7.306], [10.481, 1.252, 11.49], [7.749, 1.538, 10.683], [3.51, 1.493, 8.054], [5.62, 2.829, 5.415], [5.017, 1.381, 7.52], [7.092, 7.473, 11.793], [5.958, 3.226, 12.613], [8.871, 6.285, 5.756], [5.375, 5.14, 10.404], [0.82, 0.723, 10.193], [7.275, 6.494, 6.097], [6.101, 6.428, 11.002], [10.145, 6.958, 12.101], [2.263, 4.556, 7.352], [8.531, 4.134, 7.682], [6.55, 0.535, 10.258], [10.399, 9.663, 6.619], [6.222, 5.468, 5.342], [3.064, 0.186, 8.863], [0.217, 7.985, 13.156], [7.186, 9.444, 6.678], [5.146, 9.568, 19.063], [4.091, 10.214, 23.9], [2.475, 1.783, 17.793], [1.859, 8.495, 19.894], [9.327, 2.567, 21.898], [7.587, 7.774, 23.854], [7.593, 10.216, 23.902], [5.838, 3.815, 23.482], [5.643, 2.177, 19.767], [7.59, 1.156, 22.377], [8.82, 10.461, 17.541], [7.91, 9.083, 19.683], [4.088, 2.521, 23.849], [7.283, 2.927, 17.198], [4.093, 6.401, 22.376], [9.34, 0.037, 22.088], [5.984, 6.962, 18.052], [4.087, 4.964, 23.907], [2.687, 8.726, 18.112], [2.333, 2.561, 21.897], [0.593, 4.961, 23.912], [9.335, 7.815, 21.896], [5.842, 0.038, 22.085], [7.5, 1.259, 20.309], [8.869, 2.396, 18.433], [7.982, 4.462, 16.153], [1.677, 2.381, 15.988], [7.687, 6.469, 20.298], [0.774, 4.028, 16.798], [5.842, 9.066, 23.474], [5.836, 2.564, 21.894], [6.196, 5.415, 15.366], [7.588, 4.966, 23.911], [1.231, 5.244, 18.245], [5.54, 4.306, 16.907], [0.583, 2.519, 23.852], [9.337, 3.816, 23.486], [6.027, 8.038, 19.773], [5.842, 5.285, 22.092], [3.913, 1.162, 20.269], [7.59, 6.404, 22.382], [4.412, 6.624, 20.215], [7.477, 6.927, 15.435], [2.344, 9.063, 23.475], [0.594, 6.398, 22.379], [9.143, 0.402, 19.429], [4.997, 9.087, 16.094], [2.349, 7.81, 21.89], [7.582, 2.522, 23.855], [4.097, 7.772, 23.847], [9.341, 5.289, 22.1], [5.0, 5.23, 18.72], [4.09, 1.152, 22.374], [2.978, 7.374, 16.537], [0.855, 6.798, 19.999], [5.066, 2.031, 13.138], [0.965, 3.916, 19.74], [0.598, 7.769, 23.846], [1.087, 6.747, 16.755], [2.342, 5.283, 22.089], [9.341, 9.067, 23.48], [4.047, 3.595, 19.562], [3.204, 5.712, 17.857], [0.591, 10.21, 23.905], [9.251, 7.508, 19.476], [2.252, 2.373, 19.735], [5.74, 1.615, 17.856], [2.338, 0.035, 22.086], [0.589, 1.151, 22.379], [2.339, 3.814, 23.482], [0.532, 1.233, 20.214], [5.843, 7.813, 21.89], [4.255, 6.343, 15.017], [2.974, 5.338, 13.202], [2.624, 0.788, 15.073], [0.717, 9.719, 14.35], [6.372, 4.277, 13.783], [4.449, 8.63, 13.952], [9.028, 3.937, 19.906], [7.261, 8.717, 16.565], [9.402, 6.081, 16.289], [6.729, 3.87, 19.225], [3.502, 9.938, 12.364], [9.001, 9.719, 15.158], [8.916, 7.738, 17.559], [2.408, 8.416, 14.989], [0.086, 9.232, 19.64], [2.482, 3.488, 14.491], [4.113, 0.062, 17.457], [9.652, 5.531, 18.53], [2.983, 1.681, 13.067], [7.808, 1.588, 15.814]]}, "structure_after_r2SCAN": {"cell_angstrom": [10.5, 10.5, 29.0], "elements": "O O O O O O Si O O O O Si O Si O O O O O O Si Si O O O Si O O Si Si O O Si O O O Si Si O O O Si O Si O Si O O O O O Si Si Si O O Si Si O Si O Si O Si O O O Si O O O Si O O O Hf O O O Hf Hf Hf O O O Hf Hf O O O O O O O O O O O Hf O O Hf O Hf O Hf O O Hf Hf O O Hf O O Hf Hf Hf O O O O O Hf Hf Hf O O O O O O Hf O O O Hf Hf O O Hf Hf O O O Gd O Gd O Gd Sm Sm Sm O O O O O O O Sm O Gd O", "tags": "10001101011011010100010001101011110100110100101110011000110110110010001012112222121121221212222111111221211221212112211222212111121221121112221211111111111111111111", "positions_angstrom": [[0.385, 5.286, 12.388], [0.661, 9.747, 8.064], [6.392, 0.08, 5.799], [7.056, 6.276, 7.689], [9.001, 0.646, 11.444], [6.511, 4.375, 9.442], [3.548, 4.322, 8.311], [0.88, 0.746, 12.764], [1.014, 5.761, 5.441], [2.176, 8.744, 10.117], [6.414, 8.122, 12.947], [2.032, 4.522, 5.74], [0.319, 1.132, 15.643], [6.361, 9.407, 9.803], [0.21, 8.219, 5.946], [8.535, 2.036, 9.322], [8.786, 9.761, 6.789], [3.999, 5.302, 9.559], [6.623, 9.384, 8.213], [3.448, 2.837, 8.958], [7.683, 5.137, 8.62], [9.308, 0.557, 15.805], [4.848, 4.446, 7.342], [6.923, 8.059, 5.864], [3.56, 4.6, 5.088], [10.326, 6.078, 9.415], [5.003, 4.088, 11.663], [0.083, 6.417, 7.853], [1.642, 10.042, 9.31], [8.781, 2.547, 7.813], [7.459, 8.457, 10.523], [2.348, 3.717, 11.715], [3.511, 8.683, 11.061], [3.545, 7.359, 12.028], [0.452, 0.403, 5.686], [10.411, 2.804, 11.407], [10.4, 6.648, 6.242], [6.131, 1.59, 6.366], [0.713, 4.768, 9.821], [8.535, 6.672, 12.208], [1.228, 3.154, 5.291], [0.849, 4.106, 11.309], [7.602, 1.926, 6.926], [0.953, 1.858, 6.252], [0.08, 7.172, 10.602], [5.069, 4.354, 5.735], [8.752, 5.759, 9.632], [4.868, 8.871, 10.153], [7.284, 2.669, 11.587], [2.431, 1.623, 6.862], [10.278, 2.245, 7.306], [10.528, 1.182, 11.478], [7.816, 1.452, 10.662], [3.51, 1.493, 8.054], [5.62, 2.829, 5.415], [5.017, 1.381, 7.52], [7.156, 7.406, 11.739], [6.087, 3.132, 12.575], [8.871, 6.285, 5.756], [5.401, 5.07, 10.399], [0.875, 0.644, 10.201], [7.275, 6.494, 6.097], [6.111, 6.332, 11.062], [10.156, 6.789, 12.153], [2.263, 4.556, 7.352], [8.531, 4.134, 7.682], [6.599, 0.442, 10.314], [10.399, 9.663, 6.619], [6.222, 5.468, 5.342], [3.064, 0.186, 8.863], [0.206, 7.66, 13.368], [7.186, 9.444, 6.678], [5.841, 9.412, 18.562], [4.485, 10.108, 23.625], [2.777, 1.817, 17.559], [2.163, 8.442, 19.701], [9.722, 2.461, 21.623], [7.982, 7.668, 23.579], [7.987, 10.111, 23.627], [6.233, 3.709, 23.207], [6.037, 2.101, 19.51], [7.984, 1.05, 22.102], [9.051, 10.418, 17.308], [8.317, 8.976, 19.466], [4.483, 2.415, 23.574], [7.611, 2.917, 16.928], [4.488, 6.295, 22.101], [9.735, -0.069, 21.813], [6.354, 6.78, 17.797], [4.482, 4.858, 23.633], [3.102, 8.668, 18.032], [2.728, 2.455, 21.622], [0.988, 4.855, 23.637], [9.73, 7.709, 21.622], [6.237, -0.068, 21.81], [7.881, 1.18, 20.052], [9.2, 2.324, 18.12], [8.275, 4.49, 15.929], [1.949, 2.307, 15.784], [8.082, 6.379, 20.024], [1.078, 4.016, 16.457], [6.237, 8.96, 23.199], [6.23, 2.458, 21.619], [6.474, 5.414, 15.222], [7.983, 4.86, 23.637], [1.55, 5.21, 17.91], [5.83, 4.204, 16.682], [0.978, 2.413, 23.578], [9.732, 3.71, 23.212], [6.454, 7.868, 19.507], [6.236, 5.179, 21.817], [4.316, 1.017, 19.954], [7.984, 6.298, 22.107], [4.816, 6.523, 19.969], [7.7, 6.947, 15.19], [2.738, 8.957, 23.2], [0.988, 6.292, 22.104], [9.484, 0.298, 19.165], [5.023, 8.859, 15.949], [2.744, 7.704, 21.615], [7.977, 2.417, 23.58], [4.492, 7.666, 23.573], [9.736, 5.183, 21.825], [5.305, 5.104, 18.467], [4.484, 1.046, 22.1], [3.416, 7.36, 16.353], [1.193, 6.734, 19.793], [5.25, 1.897, 13.109], [1.379, 3.874, 19.43], [0.993, 7.663, 23.571], [1.459, 6.799, 16.644], [2.736, 5.177, 21.814], [9.735, 8.962, 23.205], [4.426, 3.49, 19.376], [3.551, 5.644, 17.617], [0.986, 10.104, 23.63], [9.651, 7.426, 19.166], [2.614, 2.347, 19.499], [6.122, 1.572, 17.61], [2.733, -0.071, 21.811], [0.984, 1.045, 22.104], [2.734, 3.709, 23.207], [0.941, 1.148, 19.966], [6.237, 7.708, 21.615], [4.536, 6.254, 14.88], [3.249, 5.283, 13.126], [2.889, 0.693, 14.863], [0.939, 9.598, 14.248], [6.521, 4.239, 13.665], [4.562, 8.792, 13.756], [9.367, 3.907, 19.629], [7.443, 8.715, 16.467], [9.787, 6.162, 15.8], [7.055, 3.794, 18.949], [3.481, 9.944, 12.123], [9.244, 9.699, 14.932], [9.262, 7.713, 17.28], [2.637, 8.248, 14.793], [0.42, 9.174, 19.322], [2.769, 3.41, 14.32], [4.398, 0.058, 17.3], [10.032, 5.515, 18.234], [3.123, 1.673, 12.809], [8.113, 1.595, 15.531]]}, "notes_on_the_results": {"known_limit": "Where our DFT code holds a lanthanide's 4f shell in the core, it uses pslibrary's PAW files with an added f projector. That projector was set by agreement with VASP, so a repeat in VASP isn't wholly independent. "}, "run_times": ["melt and quench of 2 cells with the learned potential PET-MAD, 64 runs (164 atoms): 3,923 to 6,856 s each on 4 vCPUs (AMD EPYC).", "r²SCAN relaxation in VASP, 127 runs (164 atoms): 1,276 to 7,498 s each on 16 vCPUs (AMD EPYC, Intel Xeon).", "HSE06 single point in VASP, 4 runs (164 atoms): 1,474 to 2,266 s each on 16 vCPUs (AMD EPYC)."]}